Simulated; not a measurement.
{"conductor": "WSi2 (C11b)", "boundary": "(103)[010] symmetric tilt boundary", "disorientation_deg": 78, "series": ["The resistance of grain boundaries in WSi2 (C11b): symmetric tilt about [010]", "The resistance of grain boundaries in WSi2 (C11b): twins by 180° about the boundary's normal", "The resistance of the (103)[010] symmetric tilt boundary in C11b conductors"], "method": "Landauer transmission at zero bias between two semi-infinite perfect crystals, from plane-wave PAW DFT in our DFT code, in r²SCAN, PBEsol, LAK (the meta-GGA of Lebeda, Aschebrock and Kümmel) and PBEsol+SOC (with spin–orbit coupling), all on one structure. The junction's potential comes from a slab of 99 atoms, with about 25 Å or more of each crystal, k-points that span 38 Å or more, a Gaussian smearing of 0.1 eV and no search for lower electronic states. The program then solved that slab again with Fermi–Dirac occupations at 300 K, on k-points that it chose for an error of 1% in the resistance (377 inequivalent ones in r²SCAN, where the table of runs counts the first run's). Each crystal's potential comes from a bulk run of its own. The plane waves fade out smoothly around 330 eV in r²SCAN, 330 eV in PBEsol, 570 eV in LAK and 330 eV in PBEsol+SOC. The conductance per area, G, is averaged over the electrons' energies at 300 K, with the atoms at rest, and is summed over 751 inequivalent k-points in r²SCAN, which the program refined. With G₁ and G₂ the perfect crystals' ballistic conductances, the specific resistance is 1/G − (1/G₁ + 1/G₂)/2, a formula that takes the arriving electrons' directions to be randomised. 1 fΩ m² is 10⁻¹⁵ Ω m².", "structure_found_by": "The clean boundary is flat, ordered and at 0 K. 1,704 trials on interatomic potentials, ranked by the learned potential PET-MAD, proposed its forms, at the crystal's own composition. r²SCAN relaxed the best in a periodic bicrystal, whose boundaries are about 14 Å apart, and this is the lowest that ended soundly, or the simplest that ties with it. It was then set between two perfect crystals at r²SCAN's lattice, which were held at the offset of that bicrystal's grains, and r²SCAN relaxed the 18 Å between them again, in a slab with about 7 Å or more of each.", "tests": "On 15 ordered grain boundaries in 11 conductors, 25 Å of each crystal in the slab changed the resistance by at most 0.5%. Relaxing a region about 10 Å thicker around each of those boundaries changed its resistance by at most 2%. As a second code, SIESTA with TBtrans repeated 200 of our smaller ordered boundaries in PBEsol, on the same structures and by the same formula. Of those, 95 had a guest, and 183 were drawn at random. It gave no result on 2 more. Our DFT code's whole resistance differed from SIESTA's by a median 1.3%, and by at most 20%.", "lab_check": "We found no usable measurement of the resistance of a boundary or fault in such a compound. On elemental metals' clean boundaries this method missed its lab check, as in earlier studies, since real polycrystals resisted up to several times as much.", "doubts": ["Some of these results are doubtful; see the notes after them."], "results": {"r²SCAN": {"specific_resistance_fOhm_m2": 6.41, "conductance_per_fOhm_m2": 0.07818, "perfect_crystal's_ballistic_conductance_per_fOhm_m2": 0.157, "percent_of_channels_reflected": 50.1, "program's_estimate_of_the_k_sum's_error_in_the_conductance_percent": 0.5}, "PBEsol": {"specific_resistance_fOhm_m2": 6.16, "conductance_per_fOhm_m2": 0.08312, "perfect_crystal's_ballistic_conductance_per_fOhm_m2": 0.17, "percent_of_channels_reflected": 51.2, "program's_estimate_of_the_k_sum's_error_in_the_conductance_percent": 0.6}, "LAK": {"specific_resistance_fOhm_m2": 6.65, "conductance_per_fOhm_m2": 0.0748, "perfect_crystal's_ballistic_conductance_per_fOhm_m2": 0.149, "percent_of_channels_reflected": 49.7, "program's_estimate_of_the_k_sum's_error_in_the_conductance_percent": 0.5}, "PBEsol+SOC": {"specific_resistance_fOhm_m2": 6.36, "conductance_per_fOhm_m2": 0.0808, "perfect_crystal's_ballistic_conductance_per_fOhm_m2": 0.166, "percent_of_channels_reflected": 51.4, "program's_estimate_of_the_k_sum's_error_in_the_conductance_percent": 0.7}}, "range_across_methods_as_percent_of_their_mean": 7.6, "resistivity_that_one_such_boundary_across_a_line_every_10_nm_would_add_uOhm_cm": {"r²SCAN": 64.1, "PBEsol": 61.6, "LAK": 66.5, "PBEsol+SOC": 63.6}, "copper_calculated_likewise": {"boundary": "Σ5 (210)[001] symmetric tilt boundary", "specific_resistance_fOhm_m2": {"r²SCAN": 0.142, "PBEsol": 0.14, "LAK": 0.146}, "this_boundary's_over_that": {"r²SCAN": 45, "PBEsol": 44, "LAK": 46}}, "the_boundary": {"about": "In r²SCAN, for the clean boundary in the periodic bicrystal. A bond joins unlike atoms within 3.27 Å. An atom is disturbed if its neighbours lie, as a root mean square, over a tenth of the shortest bond from their places in either grain.", "lattice_constants_A": [3.212, 3.212, 7.804], "energy_J_m2": 0.89, "excess_volume_A3_per_A2": 0.03, "repeat's_area_A2": 19.9, "the_boundary's_plane_is": "a mirror", "disturbed_atoms_per_nm2": 15.1, "net_bonds_missing_per_nm2": 0.0, "shortest_distances_A": {"bicrystal": {"Si–Si": 2.58, "Si–W": 2.58, "W–W": 3.2}, "bulk": {"Si–Si": 2.58, "Si–W": 2.61, "W–W": 3.21}}}, "its_electrons": {"method": "r²SCAN", "percent_reflected_at_0.15_eV_below_the_Fermi_level_at_it_and_0.15_eV_above": [56, 50, 45], "least_and_most_Bader_charge_e": {"between_the_crystals": {"Si": [-0.1, -0.01], "W": [0.04, 0.1]}, "in_the_lower_crystal": {"W": 0.08, "Si": -0.04}}}, "structure": {"repeat_in_the_plane_A": [[3.2116, 0.0, 0.0], [-1.6058, 6.1993, 0.0]], "lower_crystal": {"fills_the_heights_below_A": 5.066, "vectors_A": [[3.2116, 0.0, 0.0], [1.6058, 6.1993, 0.0], [0.0, -2.4957, 2.0214]], "atoms_A": [["W", 0.0, 3.744, 4.055], ["Si", 0.0, 5.388, 6.086], ["Si", 0.0, 7.011, 8.089]]}, "atoms_between_A": [["Si", 1.606, 3.316, 6.064], ["W", 0.0, 1.254, 6.08], ["Si", 0.0, 5.393, 6.082], ["Si", 1.606, 0.818, 8.089], ["W", 1.606, 4.959, 8.101], ["Si", 0.0, 2.899, 8.109], ["Si", 0.0, 4.524, 10.11], ["W", 1.606, 2.463, 10.124], ["Si", 0.0, 0.41, 10.127], ["W", 0.0, 6.177, 12.137], ["Si", 1.606, 4.116, 12.146], ["Si", 0.0, 2.035, 12.148], ["Si", 1.606, 5.71, 14.175], ["W", 0.0, 3.69, 14.175], ["Si", 1.606, 1.645, 14.175], ["Si", 0.0, 2.035, 16.202], ["Si", 1.606, 4.116, 16.203], ["W", 0.0, 6.177, 16.212], ["Si", 0.0, 0.41, 18.222], ["W", 1.606, 2.463, 18.225], ["Si", 0.0, 4.524, 18.239], ["Si", 0.0, 2.899, 20.24], ["W", 1.606, 4.959, 20.249], ["Si", 1.606, 0.818, 20.26], ["Si", 0.0, 5.393, 22.267], ["W", 0.0, 1.254, 22.269], ["Si", 1.606, 3.316, 22.285]], "upper_crystal": {"fills_the_heights_above_A": 23.283, "vectors_A": [[-3.2116, 0.0, 0.0], [-1.6058, -6.1993, 0.0], [0.0, 2.4957, 2.0214]], "atoms_A": [["W", 1.606, 2.456, 18.23], ["Si", 1.606, 0.811, 20.26], ["Si", 1.606, -0.811, 22.264]]}}, "notes_on_the_results": {"doubts": ["In r²SCAN, PBEsol, LAK and PBEsol+SOC: a crystal has few channels. "]}, "run_times": ["r²SCAN relaxation between two leads, in our DFT code (45 atoms): 23 s on 16 vCPUs (AMD EPYC).", "r²SCAN transmission in our DFT code (99 atoms): 119 s on one H200.", "PBEsol transmission in our DFT code (99 atoms): 124 s on one H200.", "LAK transmission in our DFT code (99 atoms): 206 s on one H200.", "PBEsol+SOC transmission in our DFT code (99 atoms): 399 s on one H200."]}